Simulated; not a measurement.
{"formula": "RhIrPt2", "space_group": "Pmm2", "property": "relaxed structure and formation energy", "method": {"name": "r²SCAN", "program": "dft", "known_error": "On alloys and other crystals with few anions or none in our tests, it missed measured formation enthalpies by 0.05 eV per atom and volumes by 1.5% on average. Its competing phases and elements may have used any of our builds. Put on one zero, their energies agreed within 0.13 meV per atom in nine of ten, but about one magnetic run in fifty ended in another state."}, "notes": ["A learned potential took the relaxation's first steps, and DFT finished it. No distortion of lower symmetry was looked for, except any that an order of spins or orbitals brings, so the crystal may be unstable against one.", "The values with spin–orbit coupling rest on a further run, with no atom moved. All the others leave it out.", "The hull is built from a list of measured and predicted phases of these elements, in the same method. Most of those were relaxed by a learned potential and then loosely by DFT, which in a few left the potential's cell as it was.", "In our tests the cohesive energies of 22 transition metals missed by 0.4 eV per atom on average, and a compound carries its elements' errors in proportion.", "The states at the Fermi level are averaged over about 0.1 eV.", "A label such as Pt1 counts that element's sites, in the structure's order.", "The formation energy is relative to fcc Rh, fcc Ir and fcc Pt.", "Our list of phases has no other structure of this formula, so none was compared."], "values": {"formation_energy_eV_per_atom": 0.01, "energy_above_hull_meV_per_atom": 36, "cohesive_energy_eV_per_atom": 5.97, "band_gap_eV": 0.0, "states_at_fermi_level_per_eV_per_atom": 1.27, "unenhanced_sommerfeld_coefficient_mJ_per_K2_per_mol_of_atoms": 2.98, "density_g_per_cm3": 19.47, "volume_Å3_per_atom": 14.61, "magnetic_order": "none", "formation_energy_with_spin_orbit_eV_per_atom": 0.006, "band_gap_with_spin_orbit_eV": 0.0, "states_at_fermi_level_with_spin_orbit_per_eV_per_atom": 1.27, "dimensions_of_bonding": 3, "is_polar": true, "nearest_neighbours_Å": {"Rh–Pt": 2.67, "Ir–Pt": 2.69}, "neighbours": {"Rh": "6 Pt (1 at 2.67, 4 at 2.75 and 1 at 2.83 Å), 4 Ir at 2.70 Å and 2 Rh at 2.75 Å [cuboctahedron]", "Ir": "6 Pt (1 at 2.69, 4 at 2.74 and 1 at 2.81 Å), 4 Rh at 2.70 Å and 2 Ir at 2.75 Å [cuboctahedron]", "Pt1": "2 Rh at 2.67 and 2.83 Å, 4 Ir at 2.74 Å and 6 Pt (2 at 2.75 and 4 at 2.77 Å) [cuboctahedron]", "Pt2": "2 Ir at 2.69 and 2.81 Å, 6 Pt (2 at 2.75 and 4 at 2.77 Å) and 4 Rh at 2.75 Å [cuboctahedron]"}, "lowest_mixture_of_other_formulas": [{"formula": "RhPt4", "space_group": "I4/m", "share_of_atoms": 0.553, "formation_energy_eV_per_atom": -0.02, "structure_is_from": "Alexandria"}, {"formula": "Rh2IrPt", "space_group": "P4/mmm", "share_of_atoms": 0.231, "formation_energy_eV_per_atom": -0.05, "structure_is_from": "our own calculations"}, {"formula": "RhIr8", "space_group": "I4/mmm", "share_of_atoms": 0.216, "formation_energy_eV_per_atom": -0.012, "structure_is_from": "Alexandria"}], "energy_above_that_mixture_meV_per_atom": 36}, "structure": {"cell": {"a": 2.748, "b": 3.865, "c": 5.505}, "sites": [["Rh", "1a", 0, 0, 0], ["Ir", "1d", 0.5, 0.5, 0.2345], ["Pt", "1a", 0, 0, 0.4858], ["Pt", "1d", 0.5, 0.5, 0.7454]], "relaxed_in": "r²SCAN", "before_relaxation": {"source": "a calculated one from the Alexandria database", "space_group": "Pmm2", "cell": {"a": 2.773, "b": 3.9, "c": 5.546}, "sites": [["Rh", "1a", 0, 0, 0], ["Ir", "1d", 0.5, 0.5, 0.2357], ["Pt", "1a", 0, 0, 0.4862], ["Pt", "1d", 0.5, 0.5, 0.7455]]}}, "notes_on_the_results": {"notes": ["No lower state came from starting with parallel or opposed spins."]}, "run_times": {"relaxation_and_ground_state": ["The learned potential PET-MAD, first guess at the structure, which DFT may not use (4 atoms): 13 s on 4 vCPUs (AMD EPYC).", "r²SCAN single point, 20 runs: from 10 s (4 atoms, 560 k-points, light settings) to 69 s (4 atoms, 144 k-points, spin-polarised) on 4 vCPUs (Intel Xeon), summing to 8.1 min.", "r²SCAN relaxation (4 atoms, 630 k-points, 4 steps): 17 s on 4 vCPUs (Intel Xeon).", "r²SCAN relaxation (4 atoms, 3,564 k-points, 5 steps): 29 s on 16 vCPUs (Intel Xeon).", "r²SCAN single point with band energies (4 atoms, 700 k-points, bands at 590 k-points): 41 s on 4 vCPUs (Intel Xeon).", "r²SCAN single point with density of states (4 atoms, 2,592 k-points): 52 s on 4 vCPUs (Intel Xeon).", "r²SCAN+SOC single point with density of states (4 atoms, 2,592 k-points): 44 s on 16 vCPUs (Intel Xeon).", "Together these used 60 vCPU-minutes."]}}